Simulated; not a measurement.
{"formula": "Mn5(HPO4)2(PO4)2·4H2O", "space_group": "C2/c", "property": "refractive index and optical absorption", "method": {"name": "r²SCAN+U by independent particles, moved to HSE06's gap, without excitons, local fields, phonons or spin–orbit coupling", "program": "dft", "known_error": "We have no test on magnets, and in our tests on 54 other crystals with direct gaps over 1.2 eV, it missed the refractive index measured below the gap by 3% on average."}, "notes": ["In a magnet one shift for all transitions is crude, and those within an ion's own shell, which colour many such crystals, are missing.", "The onsets share the error of HSE06's gap. We have no test on such salts of divalent manganese, and in our tests on ten ionic halides without moments, to which it gave 4 to 6 eV, HSE06 was 1.1 to 2.6 eV narrower than the measured band gap.", "The remaining notes are on the crystal's structure and ground state.", "In our tests on oxides of divalent Mn or Ni, the gap in r²SCAN with a U was mostly too narrow, by up to 1.8 eV.", "r²SCAN+U can choose the wrong magnetic order, or give one to a crystal that really has none."], "caution": "The crystal's structure or ground state is in some doubt; see the notes after the results.", "structure": {"cell": {"a": 17.586, "b": 9.121, "c": 9.518, "beta": 96.47}, "sites": [["Mn", "4e", 0, 0.1033, 0.25], ["Mn", "8f", 0.1744, 0.0285, 0.8648], ["Mn", "8f", 0.1824, 0.4117, 0.8149], ["H", "8f", 0.0224, 0.2806, 1.0121], ["H", "8f", 0.0329, 0.4511, 0.8571], ["H", "8f", 0.0653, 0.4086, 0.2781], ["H", "8f", 0.2029, 0.3681, 0.5206], ["H", "8f", 0.2343, 0.1538, 0.5862], ["P", "8f", 0.0829, 0.1802, 0.5892], ["P", "8f", 0.1602, 0.2615, 0.1275], ["O", "8f", 0.0122, 0.2873, 0.5799], ["O", "8f", 0.0749, 0.2683, 0.1568], ["O", "8f", 0.0767, 0.0687, 0.7066], ["O", "8f", 0.077, 0.4865, 0.3485], ["O", "8f", 0.0837, 0.1079, 0.4441], ["O", "8f", 0.1555, 0.2711, 0.6314], ["O", "8f", 0.1633, 0.2368, 0.9668], ["O", "8f", 0.2007, 0.133, 0.2104], ["O", "8f", 0.2018, 0.4047, 0.1729], ["O", "8f", 0.2416, 0.4192, 0.47]], "relaxed_in": "r²SCAN+U (U = 1.7 eV on Mn)", "starting_structure": "a measured one from the Crystallography Open Database"}, "values": {"refractive_index_at_long_wavelengths": 1.64, "electronic_permittivity": 2.7, "refractive_index_at_589_nm": 1.66, "birefringence_at_long_wavelengths": 0.004, "birefringence_at_589_nm": 0.004, "abbe_number": 68, "onset_of_direct_absorption_at_1_per_μm_eV": 6.11, "onset_above_band_gap_eV": 1.08, "onset_of_direct_absorption_at_10_per_μm_eV": 7.58, "direct_absorption_at_589_nm_per_μm": 0, "efficiency_of_an_ideal_solar_cell_0.5_μm_thick_by_direct_absorption_percent": 0.0}, "measured": ["Measured: size of the birefringence 0.012 (hureaulite, at 589 nm)."], "ground_state": {"method": "r²SCAN+U", "program": "dft", "energy_above_hull_meV_per_atom": 0, "magnetic_order": "ferrimagnetic", "kind_of_order_is_decided_in_this_method": false}, "notes_on_the_results": {"notes": ["Every transition is moved up by 1.10 eV, which makes the least direct gap 5.08 eV, as in HSE06. The band gap in HSE06 is 5.03 eV, and without phonons nothing is absorbed between the two.", "The transition across r²SCAN+U's least direct gap, at Γ, is forbidden or nearly so: its Kane energy 2|p|²/m is under 0.01 eV. The first transition at that point whose mean Kane energy is 1 eV or more lies 2.64 eV higher.", "Direct absorption that is under 1 per μm, but can still matter in a thick piece, begins at the least direct gap of 5.08 eV.", "Some polarisation reaches 1 per μm at 6.07 eV, and at 6.21 eV all of them do, a spread of 0.14 eV. The first polarisation lies along b and the last at 10° from a, 90° apart. In between, the strongest absorption falls back to 1.3 per μm, at 6.18 eV.", "The remaining notes are on the crystal's structure and ground state.", "The magnetic order is undecided, since the lowest states are too close to rank with confidence."]}, "run_times": {"this_property": ["HSE06 single point with band energies (78 atoms, 9 k-points, bands at 5 k-points, spin-polarised): 64 s on 32 vCPUs (AMD EPYC).", "r²SCAN+U single point with independent-particle optics (78 atoms, 50 k-points, 465 bands, k·p interpolation between the k-points, spin-polarised): 4.8 min on 16 vCPUs (AMD EPYC).", "r²SCAN+U single point with independent-particle optics (78 atoms, 50 k-points, 1 k-point for the optics, 167 empty bands, spin-polarised): 3.8 min on 16 vCPUs (AMD EPYC).", "Together these used 2.9 vCPU-hours."]}}